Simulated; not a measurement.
{"material": "amorphous SiO₂/largely crystalline HfO₂ with an oxide layer of Yb", "family": "dipole layers between amorphous silica and largely crystalline hafnia", "design": {"dopant": "Yb", "codopant": null, "share": 50}, "added_cations_1e14_per_cm2": {"Yb": 7.26}, "method": "Learned potentials made this structure. NEP89 quenched the two films, and PET-MAD relaxed them, and then, with every mass set to 25 u, melted the middle of the stack at 5000 K, held it at 3200 K for 4.5 ps, cooled it to 1400 K in 9 ps and then to 100 K, and relaxed it. r²SCAN in VASP at 420 eV (PAW, Γ point, dipole correction) then relaxed it for up to 12 steps, towards 0.12 eV/Å. Atoms tagged 0 stayed where the potentials put them, and those tagged 2 moved as one body. A threshold shift is the vacuum step of a blank, which is the same stack with a layer of HfO₂, less this stack's. The learned potential is poor for open 4f shells, so it melted Lu in place of Yb, and only the DFT relaxation tells the two apart. There Yb is trivalent, with its 4f electrons held in the core, so their levels are left out of the gap. Our DFT code has no PAW file of Eu, Gd or Yb with 4f in the core, so VASP calculated these cells. The undoped ones are our DFT code's.", "check_against_measurements": "This method missed its check: for six elements, differences between mean shifts were 0.32 V off, where 0.25 was allowed and predicting no change gives 0.44. That supports a large change's direction, and not its size. The other quantities are unchecked. No measured shift was compared for Yb.", "limits": "There is no silicon channel, gate metal or fixed charge, and the layer was put at the interface by hand. The potentials have no explicit long-range electrostatics. PET-MAD's energies favour large dipoles more than r²SCAN's do, so it probably exaggerates differences between layers. The slab's free faces can set its gap. The melt's height is fixed by an assumed volume for each oxide, which the added thickness mostly repeats.", "note": "This is one small glass. Its step scatters from glass to glass by 0.6 to 1.2 V, depending on the layer, so only the mean of many is a prediction. A state's shares are of its weight inside VASP's PAW spheres, and another division would give other shares.", "zero_of_the_shifts": "The blank only adds HfO₂ to HfO₂, which should shift nothing, yet its vacuum step lies 0.26 ± 0.05 V from that of the stack with no layer, for an unknown cause. So the zero of these shifts is unsure by about that much, and those from the blank were mostly more negative than the measured ones.", "threshold_shift_of_all_cells_V": {"mean": -0.272, "standard_error": 0.088, "cells": 127, "mean_from_the_stack_with_no_layer": -0.004}, "r2SCAN": {"vacuum_step_hafnia_less_silica_eV": -2.064, "slab_gap_eV": 4.311, "highest_filled_state_shares": {"Si": 0.0, "O": 0.93, "Hf": 0.07, "Yb": 0.0}, "lowest_empty_state_shares": {"Si": 0.01, "O": 0.22, "Hf": 0.46, "Yb": 0.31}, "threshold_shift_V": 0.042, "largest_force_left_eV_per_angstrom": 0.108, "dopants": {"Yb": {"effective_coordination_number": 5.02, "oxygen_bond_angstrom": 2.198, "share_of_its_oxygens_on_Si": 0.62, "share_of_its_oxygens_on_Hf": 0.48}}, "Si_O_Si_bridges": 37, "oxygens_on_one_Si": 22, "O_O_bonds": 0}, "structure_from_the_learned_potentials": {"cell_angstrom": [10.5, 10.5, 29.0], "elements": "Si O Si O Si O Si Si O O O Si O Si O O O Si O O O O Si O Si O O O O Si O O O O O O Si Si Si Si Si O O O O O Si O O O O O O O O O Si O O O Si Si O O O Si O Si O O Si Si O O Hf Hf O O Hf O Hf O O O O Hf Hf O Hf O Hf O O Hf O O O O O Hf O Hf O O O O Hf O O O O Hf O O Hf O O Hf Hf O O Hf O Hf Hf O Hf O O O Hf O O O Hf O O O O O O Hf Hf O O O O O O Yb Yb Yb O O Yb Yb Yb O O O O Yb O Yb", "tags": "01010000111111011111110110011001001011101000011110000010000101001101001012122112212112211222111221112121111122121111221112221212122122122212122211111111111111111111", "positions_angstrom": [[3.743, 9.258, 7.225], [3.291, 3.633, 13.274], [0.996, 9.025, 6.384], [1.67, 10.376, 10.111], [5.669, 6.847, 7.392], [3.729, 0.395, 7.439], [1.188, 6.043, 6.065], [9.689, 3.949, 5.833], [9.746, 1.97, 15.714], [6.548, 9.166, 14.86], [5.288, 5.366, 13.241], [8.71, 1.349, 9.277], [1.592, 7.733, 10.369], [10.152, 3.373, 10.858], [6.398, 7.084, 8.817], [7.007, 5.641, 16.109], [2.758, 6.283, 15.024], [8.4, 6.213, 15.492], [0.276, 4.461, 9.825], [8.844, 0.274, 10.47], [6.563, 3.034, 17.951], [0.597, 2.104, 11.34], [3.985, 4.706, 6.186], [7.433, 1.012, 15.78], [1.95, 1.203, 11.029], [5.349, 4.508, 5.26], [6.988, 3.467, 7.094], [8.851, 2.76, 10.08], [2.711, 0.763, 12.416], [10.188, 5.199, 8.499], [9.614, 4.097, 7.46], [3.862, 8.411, 11.607], [8.946, 6.193, 8.783], [3.477, 3.138, 6.424], [3.127, 5.829, 11.668], [4.702, 2.614, 8.506], [6.065, 0.193, 15.192], [2.264, 7.758, 14.455], [4.468, 2.457, 10.126], [4.295, 1.884, 7.122], [4.088, 4.671, 12.316], [2.595, 9.152, 6.076], [4.532, 5.652, 7.436], [8.241, 4.316, 5.128], [0.747, 9.041, 7.995], [2.85, 2.27, 10.22], [2.63, 7.395, 11.605], [8.232, 8.413, 9.832], [1.698, 7.604, 12.976], [8.18, 1.117, 6.09], [0.695, 7.567, 5.717], [9.844, 1.242, 8.099], [0.072, 10.287, 5.896], [0.232, 5.026, 5.247], [7.112, 9.419, 12.122], [2.716, 5.594, 5.661], [6.854, 4.629, 5.942], [5.634, 1.477, 6.309], [7.288, 1.22, 8.5], [4.847, 3.8, 11.079], [9.772, 1.103, 6.448], [9.025, 0.49, 15.794], [5.046, 8.304, 6.889], [3.22, 8.6, 8.618], [7.531, 6.083, 10.994], [7.766, 6.875, 9.644], [6.85, 6.189, 6.452], [1.766, 8.952, 9.298], [0.929, 5.877, 7.676], [10.278, 2.436, 5.649], [8.435, 9.352, 11.094], [7.044, 1.832, 7.004], [6.121, 6.629, 18.619], [2.944, 3.127, 21.86], [5.368, 1.277, 18.433], [1.695, 6.618, 23.446], [5.799, 4.873, 23.87], [8.02, 3.545, 14.177], [2.598, 10.108, 19.774], [0.549, 4.869, 23.872], [1.696, 3.121, 23.446], [4.059, 1.342, 20.22], [8.194, 3.12, 21.86], [7.078, 4.751, 19.84], [3.982, 10.22, 18.364], [9.607, 8.369, 22.342], [6.946, 3.121, 23.446], [4.538, 8.001, 16.975], [2.846, 2.997, 19.739], [0.551, 8.369, 23.866], [4.358, 8.373, 22.342], [5.473, 10.122, 22.056], [4.051, 2.886, 18.154], [5.407, 4.706, 18.572], [1.54, 3.974, 18.338], [0.551, 1.371, 23.869], [8.193, 6.624, 21.859], [9.307, 1.302, 20.178], [9.497, 5.024, 15.861], [5.326, 8.5, 18.755], [2.992, 4.874, 23.818], [7.864, 6.747, 19.812], [0.221, 6.617, 22.056], [4.373, 5.193, 16.828], [6.644, 10.043, 18.284], [3.954, 8.52, 20.198], [8.082, 10.109, 19.818], [9.342, 8.518, 20.101], [0.224, 3.121, 22.056], [2.942, 10.12, 21.858], [9.606, 10.221, 17.125], [9.608, 4.869, 22.343], [9.165, 6.774, 18.188], [9.614, 4.897, 20.159], [0.036, 8.231, 17.245], [9.266, 10.169, 14.466], [8.243, 1.374, 23.817], [1.694, 10.119, 23.443], [8.292, 8.611, 13.759], [1.67, 1.378, 19.178], [4.999, 0.601, 16.341], [9.608, 1.372, 22.342], [5.8, 1.371, 23.871], [6.944, 6.622, 23.445], [8.072, 2.95, 19.744], [2.993, 8.371, 23.816], [2.398, 5.045, 16.574], [2.992, 1.373, 23.811], [1.526, 9.154, 18.276], [8.24, 4.872, 23.814], [4.358, 4.872, 22.343], [9.034, 7.705, 15.741], [8.243, 8.372, 23.818], [8.192, 10.123, 21.86], [10.222, 5.032, 18.307], [5.472, 3.122, 22.057], [2.943, 6.622, 21.859], [5.801, 8.374, 23.869], [9.245, 3.289, 18.001], [0.219, 10.12, 22.056], [8.049, 6.488, 13.888], [4.36, 1.371, 22.34], [6.946, 10.122, 23.447], [5.472, 6.623, 22.055], [5.298, 0.793, 13.869], [6.774, 1.426, 19.922], [5.179, 1.15, 10.721], [1.081, 6.361, 17.378], [6.83, 8.437, 20.208], [5.024, 6.743, 15.357], [7.826, 3.367, 16.232], [3.114, 9.615, 16.479], [1.464, 3.59, 15.631], [9.692, 4.108, 12.223], [10.141, 3.599, 14.219], [0.938, 1.969, 17.162], [4.99, 10.09, 12.026], [9.463, 8.727, 12.174], [1.282, 8.426, 15.604], [3.647, 8.607, 14.561], [4.14, 4.645, 20.09], [3.329, 1.768, 14.158], [2.207, 0.957, 15.846], [7.31, 4.855, 12.583]]}, "structure_after_r2SCAN": {"cell_angstrom": [10.5, 10.5, 29.0], "elements": "Si O Si O Si O Si Si O O O Si O Si O O O Si O O O O Si O Si O O O O Si O O O O O O Si Si Si Si Si O O O O O Si O O O O O O O O O Si O O O Si Si O O O Si O Si O O Si Si O O Hf Hf O O Hf O Hf O O O O Hf Hf O Hf O Hf O O Hf O O O O O Hf O Hf O O O O Hf O O O O Hf O O Hf O O Hf Hf O O Hf O Hf Hf O Hf O O O Hf O O O Hf O O O O O O Hf Hf O O O O O O Yb Yb Yb O O Yb Yb Yb O O O O Yb O Yb", "tags": "01010000111111011111110110011001001011101000011110000010000101001101001012122112212112211222111221112121111122121111221112221212122122122212122211111111111111111111", "positions_angstrom": [[3.743, 9.258, 7.225], [3.177, 3.518, 13.229], [0.996, 9.025, 6.384], [1.643, 10.335, 10.092], [5.669, 6.847, 7.392], [3.729, 0.395, 7.439], [1.188, 6.043, 6.065], [9.689, 3.949, 5.833], [9.375, 1.842, 15.589], [6.195, 9.03, 14.689], [5.062, 5.365, 13.166], [8.704, 1.342, 9.27], [1.479, 7.628, 10.223], [10.118, 3.376, 10.814], [6.398, 7.084, 8.817], [6.654, 5.521, 15.948], [2.406, 6.202, 14.871], [8.046, 6.092, 15.325], [0.291, 4.453, 9.812], [8.806, 0.292, 10.494], [6.13, 2.961, 17.706], [0.547, 2.096, 11.302], [3.985, 4.706, 6.186], [7.06, 0.903, 15.67], [1.887, 1.178, 10.986], [5.349, 4.508, 5.26], [6.988, 3.467, 7.094], [8.817, 2.775, 10.035], [2.629, 0.686, 12.356], [10.188, 5.199, 8.499], [9.614, 4.097, 7.46], [3.698, 8.224, 11.549], [8.946, 6.193, 8.783], [3.477, 3.138, 6.424], [2.929, 5.652, 11.538], [4.702, 2.614, 8.506], [5.745, 0.071, 15.013], [1.903, 7.656, 14.264], [4.428, 2.405, 10.104], [4.295, 1.884, 7.122], [3.92, 4.577, 12.263], [2.595, 9.152, 6.076], [4.532, 5.652, 7.436], [8.241, 4.316, 5.128], [0.747, 9.041, 7.995], [2.807, 2.258, 10.204], [2.451, 7.228, 11.48], [8.246, 8.45, 9.73], [1.418, 7.413, 12.771], [8.18, 1.117, 6.09], [0.695, 7.567, 5.717], [9.844, 1.242, 8.099], [0.072, 10.287, 5.896], [0.232, 5.026, 5.247], [6.937, 9.352, 11.96], [2.716, 5.594, 5.661], [6.854, 4.629, 5.942], [5.634, 1.477, 6.309], [7.288, 1.22, 8.5], [4.837, 3.731, 11.099], [9.772, 1.103, 6.448], [8.645, 0.366, 15.683], [5.046, 8.304, 6.889], [3.22, 8.6, 8.618], [7.494, 6.144, 10.982], [7.776, 6.903, 9.618], [6.85, 6.189, 6.452], [1.747, 8.918, 9.273], [0.929, 5.877, 7.676], [10.278, 2.436, 5.649], [8.341, 9.351, 11.033], [7.044, 1.832, 7.004], [5.696, 6.565, 18.393], [2.471, 3.068, 21.573], [4.94, 1.213, 18.176], [1.222, 6.56, 23.159], [5.325, 4.814, 23.583], [7.72, 3.45, 13.964], [2.176, 10.04, 19.502], [0.076, 4.811, 23.586], [1.223, 3.062, 23.159], [3.654, 1.301, 19.953], [7.72, 3.061, 21.574], [6.646, 4.681, 19.59], [3.568, 10.163, 18.116], [9.134, 8.31, 22.055], [6.472, 3.062, 23.16], [4.12, 7.931, 16.766], [2.44, 2.934, 19.474], [0.078, 8.311, 23.58], [3.885, 8.314, 22.055], [5.0, 10.064, 21.77], [3.604, 2.809, 17.858], [5.01, 4.643, 18.326], [1.125, 3.915, 18.144], [0.078, 1.312, 23.582], [7.719, 6.565, 21.573], [8.855, 1.247, 19.921], [9.144, 4.908, 15.708], [4.902, 8.441, 18.517], [2.519, 4.816, 23.531], [7.43, 6.678, 19.543], [-0.252, 6.559, 21.77], [4.003, 5.146, 16.615], [6.194, 9.985, 18.013], [3.514, 8.462, 19.939], [7.663, 10.041, 19.518], [8.907, 8.448, 19.854], [-0.25, 3.062, 21.769], [2.469, 10.062, 21.572], [9.142, 10.075, 17.029], [9.135, 4.81, 22.056], [8.76, 6.688, 17.964], [9.164, 4.829, 19.912], [-0.358, 8.107, 17.046], [8.887, 10.04, 14.365], [7.77, 1.316, 23.531], [1.221, 10.061, 23.156], [7.989, 8.467, 13.607], [1.272, 1.308, 18.939], [4.56, 0.542, 16.039], [9.135, 1.313, 22.056], [5.327, 1.312, 23.585], [6.471, 6.563, 23.158], [7.632, 2.882, 19.48], [2.52, 8.312, 23.53], [2.036, 4.987, 16.407], [2.519, 1.314, 23.524], [1.131, 9.079, 18.03], [7.766, 4.814, 23.528], [3.885, 4.814, 22.056], [8.682, 7.586, 15.566], [7.77, 8.313, 23.531], [7.719, 10.064, 21.574], [9.814, 4.948, 18.076], [4.999, 3.063, 21.771], [2.47, 6.563, 21.573], [5.328, 8.315, 23.582], [8.808, 3.235, 17.783], [-0.254, 10.061, 21.77], [7.723, 6.357, 13.729], [3.887, 1.312, 22.054], [6.473, 10.063, 23.16], [4.998, 6.564, 21.768], [5.136, 0.728, 13.653], [6.345, 1.347, 19.644], [5.108, 1.071, 10.652], [0.69, 6.284, 17.185], [6.419, 8.387, 19.923], [4.685, 6.676, 15.165], [7.442, 3.26, 16.016], [2.68, 9.513, 16.269], [1.115, 3.53, 15.474], [9.593, 4.111, 12.148], [9.841, 3.475, 14.09], [0.601, 1.916, 16.947], [4.794, 9.97, 11.896], [9.279, 8.648, 12.15], [0.883, 8.31, 15.389], [3.262, 8.541, 14.382], [3.713, 4.572, 19.817], [3.175, 1.65, 14.13], [1.819, 0.865, 15.656], [7.033, 4.737, 12.365]]}, "run_times": ["melt and quench of 2 cells with the learned potential PET-MAD, 64 runs (164 atoms): 2,050 to 5,884 s each on 4 vCPUs (AMD EPYC, Intel Xeon).", "r²SCAN relaxation in VASP, 128 runs (164 atoms): 921 to 14,231 s each on 16 vCPUs (AMD EPYC, Intel Xeon).", "HSE06 single point in VASP, 4 runs (164 atoms): 1,206 to 1,840 s each on 16 vCPUs (AMD EPYC)."]}